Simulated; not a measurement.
{"formula": "Ca2ScPuO6", "space_group": "P2_1/c", "property": "Bader charges", "method": {"name": "r²SCAN+U (U = 1 eV on Pu), with Bader's analysis of the density", "program": "our DFT code", "known_error": "In our tests on over 100 crystals, our DFT code's and VASP's mean charges of an element differed by 0.01 e in the median, and by about 0.3 e at most, in perchlorates, where our DFT code's match a calculation with all the electrons."}, "notes": ["A Bader charge is not an oxidation state: in a salt it's usually smaller, and in an alloy it also counts how the atoms share the space.", "Our own script averages the atoms' charges, and gives any maximum of the density on a bond between two like atoms of a non-metal or metalloid to those atoms.", "The values leave out spin–orbit coupling.", "The remaining notes are on the crystal's structure and ground state.", "r²SCAN+U can choose the wrong magnetic order, or give one to a crystal that really has none."], "caution": "The crystal's structure or ground state is in some doubt; see the notes after the results.", "structure": {"cell": {"a": 5.611, "b": 5.811, "c": 9.806, "beta": 124.5}, "sites": [["Ca", "4e", 0.2335, 0.054, 0.7491], ["Sc", "2a", 0, 0, 0], ["Pu", "2d", 0.5, 0, 0.5], ["O", "4e", 0.1353, 0.2, 0.44], ["O", "4e", 0.24, 0.6987, 0.4385], ["O", "4e", 0.3622, 0.0476, 0.2482]], "relaxed_in": "r²SCAN+U (U = 1 eV on Pu)", "starting_structure": "a calculated one from the Alexandria database"}, "values": {"mean_charges_e": {"Ca": 1.59, "Sc": 2.1, "Pu": 2.56, "O": -1.31}, "mean_basin_volumes_Å3": {"Ca": 11.9, "Sc": 8.4, "Pu": 14.4, "O": 14.2}}, "ground_state": {"method": "r²SCAN+U", "program": "our DFT code", "energy_above_hull_meV_per_atom": 21, "magnetic_order": "ferromagnetic", "kind_of_order_is_decided_in_this_method": false}, "notes_on_the_results": {"notes": ["The remaining notes are on the crystal's structure and ground state.", "The ground state's moments on plutonium are the spins alone, without the orbital moments that spin–orbit coupling brings. The real moments on plutonium, and their order, may be quite different, or they may vanish.", "The magnetic order is undecided, since the lowest states are too close to rank with confidence.", "The gap depends on the order: in r²SCAN+U and on the same k-points, another state, with opposed spins and no net moment, has a gap that is 0.14 eV wider."]}, "run_times": {"this_property": ["Our DFT code, r²SCAN+U single point with Bader charges (20 atoms, 160 k-points, spin-polarised): 87 s on 16 vCPUs (Intel Xeon)."]}}